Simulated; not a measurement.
{"formula": "SrMgAu10", "space_group": "Pmmm", "property": "optical response and colour of a metal", "method": {"name": "r²SCAN", "program": "dft", "known_error": "In our tests on 21 metals, its reflectance near 633 nm missed the measured one by 4 percentage points in the median, but by 19 to 28 in copper, TiN and AuAl₂, and in an earlier test by 38 in VN."}, "notes": ["The spectrum is that of independent particles, without local fields or spin–orbit coupling. The free electrons' damping isn't calculated, but taken as 0.1 eV. The transitions between bands are smeared by 0.1 eV, and their lifetimes, which would smooth peaks and dips, are left out.", "A reflectance is a flat surface's at normal incidence, and the colour is that of its mirror reflection in daylight. They and ε are means over polarisations. The film is free-standing and has that mean ε, and the sunlight is AM1.5G. The sphere is far smaller than the wavelength, and a value for a range is a mean over photon energy.", "r²SCAN puts the filled d bands of Au too high, so any transitions from them begin too low, in a true metal by some tenths of an eV.", "The lowest plasmon is taken as the first energy at which ε₁ rises through zero with an ε₂ under 2, or under 5 if that zero is sharp."], "values": {"unscreened_plasma_energy_of_free_electrons_eV": 5.38, "least_unscreened_plasma_energy_over_polarisations_eV": 4.47, "polarisation_of_plasmon_and_onset": "along a", "lowest_plasmon_eV": null, "interband_onset_eV": null, "reflectance_percent": {"450 nm": 48, "550 nm": 63, "633 nm": 66, "650 nm": 67}, "permittivity_at_633_nm": {"ε1": -8.4, "ε2": 12}, "interband_ε2": {"0.5 eV": 97, "0.75 eV": 40, "1 eV": 21, "1.25 eV": 14, "1.5 eV": 12, "2 eV": 12, "3 eV": 7.6, "5 eV": 4.4}, "plasmonic_quality_−ε1/ε2_at_633_nm": 0.69, "colour_CIELAB": {"L*": 83, "a*": -1, "b*": 13, "C*": 13}, "sunlight_absorbed_by_an_opaque_piece_percent": 31, "daylight_through_a_10_nm_film_percent": 38, "width_of_hyperbolic_range_eV": 0.0, "absorption_of_a_small_sphere_in_water_um2_per_um3": {"400 to 700 nm": 28, "700 to 1350 nm": 5.4}, "mean_interband_ε2_from_800_to_2500_nm": 30}, "structure": {"cell": {"a": 4.698, "b": 5.524, "c": 9.561}, "sites": [["Sr", "1a", 0, 0, 0], ["Mg", "1g", 0, 0.5, 0.5], ["Au", "1d", 0.5, 0, 0.5], ["Au", "1f", 0.5, 0.5, 0], ["Au", "2q", 0, 0, 0.3454], ["Au", "2r", 0, 0.5, 0.1997], ["Au", "4v", 0.5, 0.2463, 0.2469]], "relaxed_in": "r²SCAN", "starting_structure": "a calculated one from the Alexandria database"}, "ground_state": {"method": "r²SCAN", "program": "dft", "energy_above_hull_meV_per_atom": 74, "magnetic_order": "none"}, "notes_on_the_results": {"notes": ["The free electrons' plasma energy is 5.38 eV (6.4 along a, 5.1 along b and 4.5 along c). The plasmon is given for light polarised along a, where the crystal conducts best. That polarisation's ε₁ first rises through zero at 6.11 eV, but with an ε₂ of 2.9 that is too damped to count as a plasmon. With such a loss a zero counts only if its width is under a fifth of its energy, and this one's width is 4.51 eV. That polarisation has no plasmon up to 22 eV.", "For light polarised along a, the ε₂ of the transitions between bands is already over 1 at 0.3 eV, the lowest energy that is looked at, so no onset is given.", "At 633 nm, by axis, ε is −13 + 5.6i along a, −6.1 + 16i along b and −5.9 + 15i along c. Depending on the polarisation, it reflects 82% along a, 59% along b and 58% along c, a contrast of 24 points.", "The absorption of a small sphere of it in water has no strong, clear peak between 0.5 and 5 eV, but rises to 83 μm² per μm³ by 5 eV. The sphere's plasmon needs ε₁ near −3.5 and a small ε₂.", "From 4.12 eV to 4.43 eV, ε₁ is negative for one polarisation and positive for another, and that is the widest of several such stretches. But to count as hyperbolic it has to be larger in size than ε₂ in both, and no such range is 0.05 eV wide. Within that stretch it comes nearest at 4.27 eV, where ε is −1.9 + 4.6i along a, −0.49 + 5.2i along b and 0.15 + 5.6i along c."]}, "run_times": {"this_property": ["r²SCAN single point with independent-particle optics (12 atoms, 252 k-points, 126-point k-mesh for the optics, 184 bands, k·p interpolation between the k-points): 2.8 min on 4 vCPUs (Intel Xeon)."]}}